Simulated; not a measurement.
{"formula": "Mg2TiO4", "space_group": "P4_122", "property": "electronic permittivity and Born charges", "method": {"name": "HSE06 perturbation theory, with the ions held, on the structure from r²SCAN", "program": "dft", "known_error": "In our tests of HSE06 on 19 crystals without moments, the electronic permittivity was typically 2% from the measured one, and at worst 35% too low."}, "notes": ["The indices and the reflectance, at normal incidence, hold well below the gap and above the vibrations, and the polarisability is by Clausius and Mossotti's relation. A single permittivity is a mean over directions, and the single index and the reflectance follow from the mean electronic permittivity. The principal indices are listed lowest first, and the birefringence is their spread.", "Tensors have x along a and y in the plane of a and b, and a Born tensor is that of the atom at its site's listed position, with a row for each direction of the field. An element's sites are numbered in the structure's order.", "The structure's stability wasn't tested in HSE06.", "The remaining notes are on the crystal's structure and ground state.", "In a wide-gap oxide of Ti, V, Nb, Ta, Mo or W, the gap in r²SCAN is typically 0 to 15% below the measured edge of absorption, by our tests."], "values": {"electronic_permittivity": 3.58, "refractive_index": 1.89, "principal_refractive_indices": [1.886, 1.886, 1.904], "birefringence": 0.018, "reflectance_below_the_gap": 0.095, "electronic_polarisability_Å3_per_formula_unit": 8.28, "electronic_permittivity_tensor": [[3.56, 0, 0], [0, 3.56, 0], [0, 0, 3.62]], "born_charges_e": [{"site": "Mg1", "mean": 1.93, "tensor": [[2.53, 0, -0.63], [0, 1.38, 0], [-0.43, 0, 1.9]]}, {"site": "Mg2", "mean": 2.27, "tensor": [[2.27, -0.13, 0.27], [-0.13, 2.27, -0.27], [-0.13, 0.13, 2.25]]}, {"site": "Ti", "mean": 4.62, "tensor": [[4.83, 0, 0.98], [0, 4.23, 0], [1.31, 0, 4.81]]}, {"site": "O1", "mean": -2.16, "tensor": [[-2.44, -0.73, -0.04], [-0.72, -2.41, -0.05], [-0.03, 0.13, -1.62]]}, {"site": "O2", "mean": -2.25, "tensor": [[-1.99, 0.5, -0.16], [0.47, -1.91, 0.22], [-0.31, 0.25, -2.86]]}]}, "measured": ["Measured on Mg2TiO4 (cubic, Fd-3m): refractive index 1.959 (at 589 nm)."], "structure": {"cell": {"a": 5.978, "c": 8.395}, "sites": [["Mg", "4a", 0, 0.2484, 0], ["Mg", "4c", 0.2521, 0.2521, 0.375], ["Ti", "4b", 0.5, 0.2365, 0], ["O", "8d", 0.0265, 0.2627, 0.7523], ["O", "8d", 0.2607, 0.4831, 0.9834]], "relaxed_in": "r²SCAN", "starting_structure": "a calculated one from the Materials Cloud three-dimensional crystals database, as copied in the data set Massive Atomic Diversity"}, "ground_state": {"method": "r²SCAN", "program": "dft", "energy_above_hull_meV_per_atom": 5, "magnetic_order": "none"}, "notes_on_the_results": {"notes": ["The field's k-mesh was a little too coarse. So the response is corrected by two thirds of the change that r²SCAN shows from that mesh to a converged one, since HSE06's electronic permittivity changed by about that share in our tests. Uncorrected, its mean is 3.55."]}, "run_times": {"this_property": ["HSE06 single point (28 atoms, 8 k-points): 52 s on 16 vCPUs (AMD EPYC).", "HSE06 DFPT permittivity and Born charges with their ground state (28 atoms, 8 k-points): 10 min on 16 vCPUs (AMD EPYC).", "r²SCAN DFPT permittivity and Born charges with their ground state (28 atoms, 8 k-points): 58 s on 4 vCPUs (AMD EPYC).", "r²SCAN DFPT permittivity and Born charges with their ground state (28 atoms, 36 k-points): 3.6 min on 16 vCPUs (Intel Xeon).", "Together these used 4.1 vCPU-hours."]}}